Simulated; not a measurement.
{"formula": "Ni", "space_group": "Fm-3m", "property": "orbital make-up of the electronic states", "method": {"name": "r²SCAN, with Löwdin's projections of the states", "program": "our DFT code", "known_error": "In our tests on 61 crystals, our DFT code and VASP agreed within 0.05 eV on a centre and 1 point on a share nine times in ten, but another choice of orbitals often changes a share by 10 to 60% of itself, and typically moves a centre by 0.1 eV, or by 0.3 for an early metal's d and 0.7 for a metal's p."}, "notes": ["Our DFT code projects the states on free atoms' orbitals, made orthogonal by Löwdin's method, and our own script averages over energy, so counts and shares are approximate.", "A shell's centre is the mean energy of the middle 80% of its filled states, over all its element's atoms, and its marks are the means around their 10% and 90% points. Its count includes its share of the bonds, so a formally empty shell has one too.", "Energies are from the Fermi level, and states are counted down to −12 eV. A shell may have gaps between its marks, so its centre is a mean and needn't be a level. Weight in a distant band can pull a mark far out, and the centre too.", "Densities of states are of both spins, and are converged to about 5%, except beside narrow peaks and in dips. Those at the Fermi level are averaged over about 0.1 eV, so beside a steep edge they take in its tail.", "The rest of the states lies in shells that aren't named, such as most elements' outer s, or in no orbital, as between the atoms. Most metals' empty p shells aren't projected on, so their neighbours' counts and shares take in part of that weight.", "The remaining notes are on the crystal's structure and ground state.", "r²SCAN can give a metal moments that are too large, or that the real one lacks, and can choose the wrong order."], "caution": "The crystal's structure or ground state is in some doubt; see the notes after the results.", "structure": {"cell": {"a": 3.478}, "sites": [["Ni", "4a", 0, 0, 0]], "relaxed_in": "r²SCAN", "starting_structure": "a measured one from the Crystallography Open Database"}, "values": {"filled_shells": {"Ni 3d": {"electrons_per_atom": 8.8, "centre_eV": -2.42, "lower_mark_eV": -4.4, "upper_mark_eV": -0.8}}, "states_at_the_fermi_level_per_eV_per_atom": 1.18, "mean_states_per_eV_per_atom_in_ranges_from_the_fermi_level": {"−1.5 to 0 eV": 1.72, "−0.3 to 0 eV": 1.01, "0 to 0.3 eV": 1.59, "0 to 1.5 eV": 0.69}, "shares_at_the_fermi_level_percent": {"Ni 3d": 93, "the rest": 7}, "states_at_the_fermi_level_per_eV_per_atom_of_its_element": {"Ni 3d": 1.1}}, "ground_state": {"method": "r²SCAN", "program": "our DFT code", "energy_above_hull_meV_per_atom": 0, "magnetic_order": "ferromagnetic"}, "notes_on_the_results": {"notes": ["Within 1.5 eV of the Fermi level the density of states, per eV and atom and averaged over about 0.1 eV, is highest (3.49) at −1.15 eV. Within 1.5 eV of the Fermi level it is lowest (0.28) at the upper end of that range.", "The remaining notes are on the crystal's structure and ground state.", "Only estimates put some other structures of this formula higher, so one may still be lower. They rest partly on a stored DFT result in our DFT code's r²SCAN, and partly on a structure that a learned potential relaxed, and DFT didn't."]}, "run_times": {"this_property": ["Our DFT code, r²SCAN single point with density of states (1 atom, 17×17×17 k-mesh, 32×32×32 k-mesh for the density of states, spin-polarised): 7 s on 4 vCPUs (AMD EPYC)."]}}